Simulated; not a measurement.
{"material": "amorphous Ge₂₇Sb₂₅S₂₄Se₂₄", "nominal_atomic_percent": {"Ge": 27.0, "S": 24.0, "Sb": 25.0, "Se": 24.0}, "how_its_cells_were_made": "A learned potential (a NEP) cooled 6 melts of about 100 atoms (starting temperature 1200 K) at 0.7 K/ps, under 0.3 GPa, and another, PET-MAD, annealed them. VASP, in r²SCAN+rVV10 without spin, then relaxed each glass's atoms and volume at 0 K. The melts were cooled under a load, which was chosen to bring six trial glasses near their measured densities. So fast a quench leaves more disorder than a real glass has, and the composition may really crystallise or unmix.", "cell": "Number 4 of 6. One cell's values scatter about the glass's.", "atoms_in_the_cell": {"Ge": 28, "S": 25, "Sb": 26, "Se": 25}, "structure": {"method": "A learned potential's quench, last relaxed in r²SCAN+rVV10 by our DFT code.", "cubic_cell_side_angstrom": 14.251, "positions_angstrom": {"Ge": [[12.01, 11.19, 1.95], [8.48, 4.19, 1.74], [4.32, 5.47, 10.31], [12.24, 4.05, 13.86], [2.75, 0.94, 13.58], [11.66, 4.82, 3.64], [11.74, 12.88, 3.79], [9.06, 13.31, 9.36], [7.61, 11.0, 6.26], [1.92, 12.18, 0.45], [2.65, 0.95, 7.6], [3.02, 9.62, 2.18], [1.78, 3.86, 12.21], [10.17, 0.89, 1.04], [5.79, 12.22, 9.5], [5.66, 13.02, 13.01], [10.33, 9.39, 5.02], [7.95, 13.93, 12.84], [11.21, 4.88, 8.61], [4.63, 6.15, 2.74], [11.48, 1.22, 10.2], [0.27, 13.8, 5.42], [0.49, 3.69, 0.09], [8.18, 12.11, 2.33], [1.9, 4.18, 4.97], [14.1, 10.75, 0.53], [0.05, 3.66, 10.41], [10.5, 7.78, 10.8]], "S": [[3.51, 2.42, 12.11], [0.73, 9.13, 1.9], [13.02, 0.46, 4.0], [7.85, 11.55, 10.12], [4.52, 14.21, 0.3], [6.03, 4.86, 1.38], [4.78, 13.64, 11.0], [2.97, 12.98, 7.34], [12.57, 6.04, 0.82], [8.91, 5.53, 14.02], [8.48, 10.48, 4.08], [3.2, 4.26, 8.79], [9.86, 11.04, 1.08], [9.88, 2.12, 11.47], [11.55, 13.91, 14.07], [6.28, 13.75, 7.84], [13.15, 1.97, 11.48], [3.05, 4.52, 2.91], [10.8, 3.25, 5.14], [14.25, 3.91, 3.66], [5.0, 7.47, 9.61], [8.26, 8.12, 11.13], [8.09, 1.19, 0.29], [7.4, 2.31, 5.14], [4.52, 10.57, 9.17]], "Sb": [[4.82, 13.42, 5.88], [9.5, 13.52, 6.74], [8.74, 4.25, 5.9], [4.79, 2.39, 8.35], [7.83, 1.14, 10.57], [5.11, 3.12, 5.49], [13.75, 8.96, 12.82], [10.59, 7.01, 7.0], [9.96, 7.47, 1.15], [4.56, 8.83, 6.33], [11.61, 9.07, 8.69], [11.65, 1.19, 7.5], [13.56, 3.71, 7.83], [7.31, 6.61, 9.42], [2.32, 11.93, 10.76], [0.44, 9.71, 5.15], [0.5, 6.2, 6.95], [10.98, 5.19, 11.27], [13.63, 13.32, 7.93], [11.58, 11.61, 6.16], [0.13, 8.22, 9.08], [10.1, 12.24, 12.96], [2.98, 10.24, 12.97], [6.52, 6.71, 14.01], [6.31, 7.26, 4.62], [0.69, 5.67, 1.97]], "Se": [[1.03, 0.87, 9.26], [9.65, 14.04, 3.21], [7.51, 8.73, 7.11], [12.68, 6.73, 5.47], [1.29, 10.06, 7.57], [1.15, 12.01, 4.09], [2.73, 6.02, 11.95], [11.35, 2.81, 1.68], [1.86, 1.38, 5.34], [6.4, 4.54, 10.94], [11.16, 9.04, 12.75], [9.33, 6.06, 3.32], [14.05, 10.8, 10.94], [2.64, 8.35, 4.43], [13.48, 5.85, 11.28], [5.5, 10.71, 13.33], [5.29, 11.02, 4.97], [11.87, 9.1, 3.13], [11.21, 13.04, 10.48], [1.45, 1.74, 1.12], [9.19, 3.51, 8.37], [1.2, 13.6, 12.66], [7.45, 8.52, 1.3], [3.75, 7.47, 0.94], [5.36, 5.56, 6.41]]}}, "density": {"method": "The volume that VASP's r²SCAN+rVV10 gave after the learned potential's quench.", "known_error": "It was about 4% under the measured density in 32 chalcogenide glasses and films.", "g_per_cm3": 4.58}, "thermal_conductivity": {"method": "Calculated by the harmonic theory of Allen and Feldman, in r²SCAN+rVV10 without spin, by our plane-wave PAW DFT code. That relaxed the cell's atoms again at its volume, to 0.003 eV/Å, and found its force constants by perturbation theory, at 300 eV and Γ. They were interpolated to 4×4×4 wavevectors, with the long-ranged forces of the Born charges. A mode's diffusivity sums its couplings to the others by the heat flux, and we gave that sum's delta function a Gaussian's standard deviation of 0.43 meV, which is four spacings of the lower half of the modes. The modes have Bose–Einstein statistics, and the structure is frozen at every temperature. Anharmonicity, the long free paths of sound waves, any electrons' heat and a film's interfaces are left out.", "known_error": "It usually reads low, and it failed its check on changes. For about 35 chalcogenide glasses and films at room temperature, it gave a median of about 0.75 of the measured value, and 0.6 to 1.15 for eight in ten. Most bulk selenides read about 0.7, as did Ge₂Sb₂Te₅, the best-measured film, while one laboratory's films and two Te-rich glasses mostly read high. It followed the changes among bulk Ge–Ga–Se glasses, but among like tellurides it did worse than assuming none. Other temperatures are unchecked, and many such glasses soften or crystallise below 600 K.", "at_300_k_w_per_m_k": 0.181, "along_x_y_and_z_at_300_k_w_per_m_k": [0.216, 0.16, 0.165], "by_temperature_w_per_m_k": {"100 K": 0.159, "150 K": 0.171, "200 K": 0.176, "250 K": 0.179, "300 K": 0.181, "400 K": 0.182, "500 K": 0.183, "600 K": 0.184}}, "dielectric_response": {"method": "Perturbation theory in r²SCAN+rVV10 by our DFT code, on one shifted k-point, with the ions' part from the harmonic modes at Γ. One soft mode can dominate that part in a cell.", "known_error": "These weren't checked against measurements, and defect levels in a quenched cell's gap can inflate them. In 99 chalcogenide cells the electronic constant was a median 6% above that of a method in VASP, and the static one 9%. In this cell, the program warned that the k-points may be too few for this response.", "electronic_dielectric_constant": 11.2, "static_dielectric_constant": 26.0, "mean_born_charges_e": {"Ge": 2.01, "S": -2.13, "Sb": 1.88, "Se": -2.07}}, "run_times": ["r²SCAN+rVV10 relaxation, perturbation theory with a field and Allen–Feldman sums in our DFT code (104 atoms): 1,035 s on 16 vCPUs (AMD EPYC)."]}